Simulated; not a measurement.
{"formula": "Mg2Al2Se5", "space_group": "P-3m1", "property": "point defect", "of": {"defect": "Tb on Mg's site"}, "method": {"name": "HSE06 supercell at one k-point, with the atoms held where r²SCAN+rVV10 left them after a search in PBEsol, and corrected for its size, with the 4f electrons of Tb held in the core, as many as Tb³⁺ has", "program": "VASP 6.6.1, with our DFT code for the band gap and the permittivities, and pydefect 0.10.1 for the correction", "known_error": "This sort of defect wasn't checked systematically, but donors' levels deeper than 0.1 eV were 0.3 eV from measured ones on average, and anion vacancies' 0.5 eV; any level at which the 4f shell of Tb gains or loses an electron is missing, and so is any charge that needs one."}, "notes": ["Charges from +1 to −1 were calculated, in a supercell of 63 atoms whose images lie 10.2 Å apart. There, at one mean-value k-point, away from Γ, VASP relaxed ten defect structures with PBEsol, and then, with r²SCAN+rVV10, the best at each charge that the defect held. A relaxation stops, often at its first step in the second functional, once it is predicted to gain under 4 meV more in the first or 8 meV in the second, and that gain is counted. One that runs out of steps may have up to 50 meV left. The size correction (after Kumagai and Oba) uses a static permittivity of 7.3 to 10.5 by axis.", "Only the nearest neighbours are listed, so longer bonds may be left out.", "The remaining notes are on the crystal's structure and ground state.", "The gap in r²SCAN+rVV10 is typically 20 to 30% too narrow, by our tests."], "caution": "Some of these results are doubtful; see the notes after them.", "structure": {"cell": {"a": 3.873, "c": 16.034}, "sites": [["Mg", "2d", "1/3", "2/3", 0.099], ["Al", "2d", "1/3", "2/3", 0.67], ["Se", "1a", 0, 0, 0], ["Se", "2d", "1/3", "2/3", 0.3956], ["Se", "2d", "1/3", "2/3", 0.8126]], "relaxed_in": "r²SCAN+rVV10", "starting_structure": "a calculated one from the Materials Project"}, "values": {"host_band_gap_eV": 2.13, "stable_charges": [1, 0], "further_charges_may_be_stable": true, "transition_levels": [{"charges": "+1/0", "above_valence_band_eV": null, "below_conduction_band_eV": null}]}, "ground_state": {"method": "r²SCAN+rVV10", "program": "our DFT code", "energy_above_hull_meV_per_atom": 17, "magnetic_order": "none"}, "notes_on_the_results": {"notes": ["VASP then ran HSE06 on two of the defect's structures and on the perfect cell, with the atoms held. Those are the states that were stable in r²SCAN or might become so, and the hybrid hasn't tested any other charge. The valence-band top is the perfect cell's highest level, moved by r²SCAN's step from its k-point to the true top, and the gap of 2.1 eV is HSE06's by our DFT code.", "As the Fermi level rises through the gap, the defect's charge goes from +1 to 0. (+1/0) isn't settled: at a charge of 0, the search for a trapped electron found only one that has at most a quarter of its orbital on any one atom, and whose depth this method can't give. It isn't known whether the defect can turn negative.", "Counting from the valence-band top, the study from r²SCAN+rVV10's energies, in the same gap, has (+1/0) not settled.", "At a charge of +1, it has 6 Se at 2.80 Å, where Mg had 6 Se at 2.65 to 2.74 Å.", "In HSE06 some of the charge is in a band at a charge of 0, so that state is left out.", "The 4f electrons of Tb are held in the core, so any band edge, level or trapping that they would bring is left out. At a charge of −1 the extra electrons spread widely from each of the search's usual starting structures that settled in PBEsol, whose conduction band lies too low. So four distorted starting structures were relaxed again at a k-point where that band lies 0.25 eV higher. None gave a settled structure with those electrons localised in the gap. A DX centre isn't ruled out.", "These further numbers aren't settled. A state at a charge of 0 isn't counted, since some of the charge is in a band. If it is counted, then by HSE06's own states, at +1 and 0, (+1/0) lies 0.24 eV inside the conduction band. The energy of an electron in a wide orbital depends on the cell. At its one k-point, the perfect crystal's lowest empty level lies 0.44 eV above the conduction-band bottom, and the electron gains up to 0.09 eV by exchange with itself."]}, "run_times": {"this_property": ["Our DFT code, r²SCAN single point, 2 runs (9 atoms): 9 s (72 k-points) and 9 s (225 k-points) on 4 vCPUs (AMD EPYC).", "Our DFT code, r²SCAN single point with band energies, 2 runs (9 atoms, 72 k-points): 9 s (bands at 3 k-points) and 12 s (bands at 55 k-points) on 4 vCPUs (AMD EPYC).", "Our DFT code, HSE06 single point with band energies (9 atoms, 72 k-points, bands at 1 k-point): 37 s on 16 vCPUs (AMD EPYC).", "Our DFT code, r²SCAN single point with band energies (9 atoms, 144 k-points, bands at 4 k-points): 7 s on 4 vCPUs (AMD EPYC).", "Our DFT code, r²SCAN DFPT Γ-point phonons, permittivity and Born charges with their ground state (9 atoms, 98 k-points, 300-point k-mesh for the density and further k-points of its own for the field's response): 44 s on 16 vCPUs (AMD EPYC).", "pydefect, finite-size charge corrections, 16 runs: 3 to 4 s each on 4 vCPUs (AMD EPYC), summing to 59 s.", "Its runs, timed or not, include those on the perfect crystal, and the semilocal search for the defect's structures."]}}